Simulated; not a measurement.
{"property": "formation energy and charge levels of a defect in a 2D semiconductor or insulator", "host": "monolayer WS₂ (2H)", "formula": "WS2", "defect": "Si on a site of W", "symbol": "Si_W", "series": ["Atoms on a site of W, in monolayer WS₂, with what is put in changing", "Monolayers with Si on the site of a cation, with the host changing"], "method": "Plane-wave PAW DFT in our DFT code, on a free-standing monolayer that repeats only in its plane, with no symmetry and no vibrations. r²SCAN+rVV10 made 81 rough relaxations in a cell of 48 sites at one k-point, from different sites, remade bonds, random moves and net spins, and from the lowest neutral shapes among 120 relaxations in the learned potential PET-MAD and in another. r²SCAN+rVV10 relaxed the lowest few at each charge in the main cell of 108 sites at Γ, and HSE06, which has no dispersion here, relaxed the lowest few of those, and each charge's shape at the next. r²SCAN+rVV10 also tried HSE06's lowest. rev-vdW-DF2 relaxed only r²SCAN+rVV10's lowest, or failing that HSE06's. Each of these three functionals has its own lattice, which is held. Forces were brought under 0.025 eV/Å. The charges from −2 to +2 were tried. The screened hybrid is a single point on HSE06's structure. It is r²SCAN with a share of exact exchange that follows the sheet's calculated screening, from 7% at short range to 100% at long range. Spin–orbit coupling is only in the values that name it, which are single points with any moment along the normal. Each listed charge's lowest state in the main cell was tested by our DFT code's search for lower electronic states. A charged cell is corrected to a lone defect by our own form of the dielectric-slab correction (after Komsa and others, Phys. Rev. X 4, 031044), with r²SCAN+rVV10's static polarisabilities and the far atoms' potentials.", "lab_check_and_known_error": "This kind missed its lab check for levels, sites and ionisation energies, and passed it for the type of doping. The levels were measured by tunnelling in Mo and W dichalcogenides on substrates, while these sheets are free, and are themselves uncertain by 0.1 to 0.35 eV. With spin–orbit shifts added, HSE06's one-electron levels missed 21 measured depths by 0.30 eV on average (14% of the gap, against a mark of 10%), mostly by being shallower, and ordered 87% of clearly different pairs rightly. Its charge transition levels missed 12 by 0.29 eV (15%), the screened hybrid's by 0.27 (14%), and both ordered only 55% rightly. HSE06 had the measured type of doping in 24 of 26 cases, and the site, shape or spin in 10 of 14, some of them measured on thicker crystals, and two hosts' ionisation energies missed by 3% on average. Before doubtful measurements were set aside those were 25 of 29, 10 of 15 and, for three hosts, 6%. No formation energy was checked against a measurement. In r²SCAN+rVV10, and mostly in Mo and W dichalcogenides, a cell about twice as large moved formation energies and levels by 0.02 eV on average (under 1% of the mean energy or gap), though a shallow carrier's can move by 0.2. In that functional VASP repeated 49 formation energies to 0.02 eV on average (0.7% of their mean size), and 99 levels to under 0.01 eV (0.3% of the gap). In 59 cases from across this kind, a search with three times the starts found an HSE06 state that was over 0.1 eV lower (4% of a typical gap) at 10 of 195 charges, by up to 0.85 eV, though at none in a Mo or W dichalcogenide.", "definitions": "A defect counts as named while its guests stay near their sites and no other atom leaves its own by most of a bond. Other defects of the same atoms, such as swaps, weren't searched in full. Charge transition levels are thermodynamic, between the lowest shapes and spins found at each charge, and include the weakly screened energy of charging a sheet in vacuum. Of the band gaps, only the screened hybrid's and G₀W₀'s have that energy too, so a level just beyond another method's edge (a negative depth) can be inside a free sheet's gap. The screened hybrid's depths can be a few tenths of an eV too large, as its gap is mostly wider than G₀W₀'s and lacks spin–orbit coupling. A substrate or a dielectric would narrow the gap, and make donors and acceptors shallower. A carrier spreads over the cell if its mean weight on the outer half of the atoms is over 60% of that on all. A charge that is only such a carrier isn't counted, and a method that doesn't hold a charge has no value for its levels. A defect that is positive at mid-gap acts as a donor, and one that is negative as an acceptor, while a neutral one may still be a deep trap. There two charges are given where a level lies within 0.1 eV, and a neutral defect's spread carrier counts as given up. The screening length is 2π times the in-plane polarisability. One-electron levels are Kohn–Sham eigenvalues above that method's valence band, aligned by the far atoms with no charge correction. They're among the ten bands on either side of the last filled one, less those that spread over the cell. Without spin or spin–orbit coupling each holds two electrons. HSE06's solid reservoirs have r²SCAN+rVV10's cells, which are scaled to its own minimum unless they hold layers, chains or molecules. In a limit that is rich in one of the host's elements, the monolayer sets the other's, and no further compound is considered. A method in which the monolayer is unstable against its elements has no such limits. Heights count from the bent sheet, and nearest atoms are in Å from the defect's middle, with z along the normal. Moments are Hirshfeld's. A small v is a vacancy.", "notes": ["Si_W(0) has another spin within 0.05 eV in HSE06, so its spin is undecided.", "In r²SCAN+rVV10 the level to the charge +2 lies well inside the valence band, and isn't listed.", "In HSE06 the charge +1 is stable over less than 0.15 eV, which is within the method's error."], "host_values": {"lattice_constants_Å": {"HSE06": [3.159], "r²SCAN+rVV10": [3.17], "rev-vdW-DF2": [3.173]}, "bonds_in_HSE06_Å": {"W–S": [2.4]}, "band_gap_eV": {"HSE06": 2.36, "screened hybrid": 2.93, "r²SCAN+rVV10": 1.97, "rev-vdW-DF2": 1.86, "r²SCAN+rVV10 with spin–orbit coupling": 1.71, "G₀W₀ from r²SCAN, on HSE06's structure": 2.7}, "valence_band_from_the_vacuum_eV": {"HSE06": -6.11, "screened hybrid": -6.43, "r²SCAN+rVV10": -5.95, "rev-vdW-DF2": -5.93, "r²SCAN+rVV10 with spin–orbit coupling": -5.72}, "static_screening_length_in_r²SCAN+rVV10_Å": 37.7, "formation_energy_eV_per_formula_unit": {"HSE06": -2.74, "r²SCAN+rVV10": -2.55, "rev-vdW-DF2": -2.49}}, "formation_energy_when_neutral_eV": {"from diamond-structure Si and bcc W": {"HSE06": 4.43, "r²SCAN+rVV10": 4.16, "rev-vdW-DF2": 4.18}, "on the two limits": "They are lower bounds, since a guest's own compounds with the host's elements may form first, which can raise them by several eV.", "W-rich, with Si from diamond-structure Si": {"HSE06": 4.43, "r²SCAN+rVV10": 4.16, "rev-vdW-DF2": 4.18}, "S-rich, with Si from diamond-structure Si": {"HSE06": 1.69, "r²SCAN+rVV10": 1.61, "rev-vdW-DF2": 1.69}}, "charge_with_the_Fermi_level_at_mid_gap": {"HSE06": "0 or -1", "screened hybrid": "0", "r²SCAN+rVV10": "0", "rev-vdW-DF2": "0 or -1"}, "charges_stable_within_the_gap": {"HSE06": [1, 0, -1, -2], "screened hybrid": [1, 0, -1, -2]}, "charge_transition_levels": [{"transition": "(+1/0)", "from_the_vacuum_eV": {"HSE06": -6.02, "screened hybrid": -6.02, "r²SCAN+rVV10": -5.97, "rev-vdW-DF2": -5.96, "r²SCAN+rVV10 with spin–orbit coupling": -5.9}, "above_the_valence_band_eV": {"HSE06": 0.09, "screened hybrid": 0.41, "r²SCAN+rVV10": -0.02, "rev-vdW-DF2": -0.03, "r²SCAN+rVV10 with spin–orbit coupling": -0.18}, "below_the_conduction_band_eV": {"HSE06": 2.27, "screened hybrid": 2.52, "r²SCAN+rVV10": 2.0, "rev-vdW-DF2": 1.9, "r²SCAN+rVV10 with spin–orbit coupling": 1.89}}, {"transition": "(0/-1)", "from_the_vacuum_eV": {"HSE06": -4.83, "screened hybrid": -4.83, "r²SCAN+rVV10": -4.83, "rev-vdW-DF2": -4.94, "r²SCAN+rVV10 with spin–orbit coupling": -4.82}, "above_the_valence_band_eV": {"HSE06": 1.28, "screened hybrid": 1.6, "r²SCAN+rVV10": 1.12, "rev-vdW-DF2": 0.99, "r²SCAN+rVV10 with spin–orbit coupling": 0.9}, "below_the_conduction_band_eV": {"HSE06": 1.08, "screened hybrid": 1.33, "r²SCAN+rVV10": 0.85, "rev-vdW-DF2": 0.87, "r²SCAN+rVV10 with spin–orbit coupling": 0.81}}, {"transition": "(-1/-2)", "from_the_vacuum_eV": {"HSE06": -4.04, "screened hybrid": -4.0, "r²SCAN+rVV10": -3.99, "rev-vdW-DF2": -4.11, "r²SCAN+rVV10 with spin–orbit coupling": -3.97}, "above_the_valence_band_eV": {"HSE06": 2.07, "screened hybrid": 2.43, "r²SCAN+rVV10": 1.96, "rev-vdW-DF2": 1.81, "r²SCAN+rVV10 with spin–orbit coupling": 1.75}, "below_the_conduction_band_eV": {"HSE06": 0.29, "screened hybrid": 0.5, "r²SCAN+rVV10": 0.01, "rev-vdW-DF2": 0.05, "r²SCAN+rVV10 with spin–orbit coupling": -0.04}}], "agreement_of_the_methods": "HSE06, r²SCAN+rVV10 and rev-vdW-DF2 agree on the sign of the formation energy from the elements, and span 0.27 eV, or 6% of the largest. HSE06, screened hybrid, r²SCAN+rVV10 and rev-vdW-DF2 agree on its charge at mid-gap, though a level lies close to there. From the vacuum, the 4 functionals' (+1/0) levels span 0.06 eV, or 3% of HSE06's gap. From the vacuum, the 4 functionals' (0/-1) levels span 0.11 eV, or 5% of HSE06's gap. From the vacuum, the 4 functionals' (-1/-2) levels span 0.12 eV, or 5% of HSE06's gap.", "states": [{"charge": 1, "method": "HSE06", "net_spin_μB": 1, "structure": "One Si lies 0.35 Å along the normal and 0.48 Å sideways from a site of W, with 5 S at 2.20 (×2), 2.25, 2.30 and 2.33 Å and 2 W at 2.80 Å. From it, that site's other neighbours are 1 S at 3.31 Å. The sheet bends by 0.1 Å across the cell.", "largest_moments_μB": ["W 0.36", "W 0.32", "S 0.05"], "Bader_charges_e": ["Si +2.31"], "one_electron_levels_in_the_gap_eV": {"HSE06": ["0.09: up, filled, 64% on W, 35% on S", "0.75: up, empty, 59% on W, 38% on S", "0.77: down, empty, 58% on W, 40% on S", "1.03: down, empty, 62% on W, 34% on S"], "r²SCAN+rVV10 with spin–orbit coupling": ["0.26: empty", "0.32: empty", "0.48: empty"]}, "charge_correction_eV": 0.76, "nearest_atoms": ["Si 0.00 0.00 -0.39", "S 0.98 -1.11 1.30", "S -1.87 -1.11 -1.23", "S -0.42 1.49 1.32", "S 1.23 -1.22 -1.73", "S -0.43 1.70 -1.73", "S -2.17 -1.28 1.76", "W 2.78 -0.21 -0.13", "W 1.24 2.51 -0.13", "W 1.20 -3.05 -0.07", "W -3.64 -0.35 0.21", "W -2.05 -3.06 0.15", "W -1.99 2.59 -0.05", "S 2.82 1.61 -1.68", "S 2.76 1.57 1.47"], "next_states_found": [{"higher_by_eV": {"HSE06": 0.06}, "net_spin_μB": 3, "structure": "One Si lies on a site of W, with 6 S at 2.33 Å and 6 W at 3.24 Å."}, {"higher_by_eV": {"HSE06": 0.07}, "net_spin_μB": 1, "structure": "One Si lies on a site of W, with 6 S at 2.33 Å and 6 W at 3.24 Å. Its moments are opposed (a broken-symmetry state), so this isn't a true gap between multiplets."}]}, {"charge": 0, "method": "HSE06", "net_spin_μB": 2, "structure": "One Si lies 0.30 Å along the normal and 0.46 Å sideways from a site of W, with 5 S at 2.21 (×2), 2.25 (×2) and 2.31 Å and 2 W at 2.83 Å. From it, that site's other neighbours are 1 S at 3.24 Å.", "largest_moments_μB": ["W 0.37", "W 0.37", "W 0.30", "W 0.30", "S 0.12", "Si 0.05"], "Bader_charges_e": ["Si +2.36"], "one_electron_levels_in_the_gap_eV": {"HSE06": ["0.01: up, filled, 60% on W, 36% on S", "0.23 (×2): up, filled, 61% on W, 37% on S", "1.18: down, empty, 64% on W, 35% on S", "1.23: down, empty, 57% on W, 39% on S"], "r²SCAN+rVV10 with spin–orbit coupling": ["0.01: filled", "0.19: filled", "0.57: empty", "0.67: empty"]}, "nearest_atoms": ["Si 0.00 0.00 -0.34", "S -1.84 -1.06 -1.23", "S -0.43 1.47 1.32", "S 1.06 -1.10 1.32", "S -0.41 1.68 -1.70", "S 1.25 -1.20 -1.70", "S -2.14 -1.24 1.75", "W 2.81 -0.19 -0.11", "W 1.24 2.53 -0.11", "W -3.63 -0.27 0.16", "W -2.04 -3.01 0.16", "W -2.00 2.58 -0.06", "W 1.23 -3.03 -0.06", "S 2.82 1.63 -1.66", "S 2.77 1.60 1.48"], "next_states_found": [{"higher_by_eV": {"HSE06": 0.02}, "net_spin_μB": 0, "structure": "One Si lies 0.30 Å along the normal and 0.46 Å sideways from a site of W, with 5 S at 2.21 (×2), 2.25 (×2) and 2.31 Å and 2 W at 2.83 Å. From it, that site's other neighbours are 1 S at 3.24 Å. Its moments are opposed (a broken-symmetry state), so this isn't a true gap between multiplets."}]}, {"charge": -1, "method": "HSE06", "net_spin_μB": 1, "structure": "One Si lies 0.27 Å along the normal and 0.42 Å sideways from a site of W, with 5 S at 2.22 (×3) and 2.27 (×2) Å and 3 W at 2.85, 2.87 and 3.27 Å. From it, that site's other neighbours are 1 S at 3.15 Å.", "largest_moments_μB": ["W 0.40", "W 0.23", "S 0.10"], "Bader_charges_e": ["Si +2.41"], "one_electron_levels_in_the_gap_eV": {"HSE06": ["0.16: up, filled, 60% on W, 35% on S, 5% on Si", "0.40: up, filled, 57% on W, 41% on S", "0.60: up, filled, 62% on W, 35% on S", "0.18: down, filled, 60% on W, 35% on S, 5% on Si", "0.63: down, filled, 61% on W, 36% on S", "1.36: down, empty, 58% on W, 39% on S"], "r²SCAN+rVV10 with spin–orbit coupling": ["0.25: filled", "0.46 (×2): filled", "0.77: empty"]}, "charge_correction_eV": 0.79, "nearest_atoms": ["Si 0.00 0.00 -0.30", "S -1.82 -1.01 -1.23", "S -0.42 1.46 1.32", "S 1.13 -1.08 1.34", "S -0.39 1.68 -1.68", "S 1.29 -1.17 -1.68", "S -2.09 -1.19 1.73", "W 1.25 2.56 -0.10", "W 2.85 -0.17 -0.10", "W -2.03 -2.95 0.16", "W -2.02 2.57 -0.05", "W -3.59 -0.17 0.12", "W 1.28 -3.00 -0.05", "S 2.83 1.66 -1.65", "S 2.79 1.63 1.48"], "next_states_found": [{"higher_by_eV": {"HSE06": 0.03}, "net_spin_μB": 1, "structure": "One Si lies on a site of W, with 6 S at 2.27 (×2) and 2.34 (×4) Å and 6 W at 3.18 (×2), 3.23 (×2) and 3.27 (×2) Å."}]}, {"charge": -2, "method": "HSE06", "net_spin_μB": 0, "structure": "One Si lies on a site of W, with 6 S at 2.31 Å and 6 W at 3.23 Å.", "Bader_charges_e": ["Si +2.44"], "one_electron_levels_in_the_gap_eV": {"HSE06": ["0.54: filled, 65% on W, 30% on S, 6% on Si", "0.66 (×2): filled, 62% on W, 36% on S"], "r²SCAN+rVV10 with spin–orbit coupling": ["0.38 (×4): filled", "0.59 (×2): filled"]}, "charge_correction_eV": 3.15, "nearest_atoms": ["Si 0.00 0.00 0.00", "S 0.00 1.78 -1.47", "S -1.54 -0.89 1.47", "S 0.00 1.78 1.47", "S 1.54 -0.89 1.47", "S 1.54 -0.89 -1.47", "S -1.54 -0.89 -1.47", "W -1.63 2.79 0.00", "W 1.60 -2.80 0.00", "W 3.23 0.02 0.00", "W 1.63 2.78 0.00", "W -3.23 0.02 0.00", "W -1.60 -2.80 0.00"]}], "lowest_neutral_shapes_of_the_search": [{"method": "r²SCAN+rVV10, roughly, in the small cell", "above_the_lowest_eV": 0.0, "net_spin_μB": 2, "structure": "One Si lies 0.31 Å along the normal and 0.48 Å sideways from a site of W, with 5 S at 2.21 (×2), 2.26 (×2) and 2.33 Å and 2 W at 2.83 Å. From it, that site's other neighbours are 1 S at 3.26 Å."}, {"method": "r²SCAN+rVV10, roughly, in the small cell", "above_the_lowest_eV": 0.16, "net_spin_μB": 2, "structure": "One Si lies 0.08 Å sideways from a site of W, with 6 S at 2.29 (×4), 2.42 and 2.44 Å and 4 W at 3.16 (×2) and 3.24 (×2) Å."}], "run_times": ["r²SCAN+rVV10 single point in our DFT code (48 atoms): 13 s on 4 vCPUs (AMD EPYC).", "r²SCAN+rVV10 rough relaxations of the search, up to eight in turn, in our DFT code, 18 runs (48 atoms): 42 to 636 s each on 4 vCPUs (AMD EPYC).", "relaxations with a learned potential, and not DFT (48 atoms): 5 s on one shared H100.", "relaxations with the learned potential PET-MAD, and not DFT (48 atoms): 162 s on 16 vCPUs (AMD EPYC).", "r²SCAN+rVV10 single point in our DFT code, 6 runs (108 atoms): 21 to 76 s each on 16 vCPUs (AMD EPYC).", "r²SCAN+rVV10 relaxation in our DFT code, 12 runs (108 atoms): 50 to 139 s each on 16 vCPUs (AMD EPYC, Intel Xeon).", "HSE06 single point in our DFT code (108 atoms): 15 s on one H200.", "HSE06 relaxation in our DFT code, 11 runs (108 atoms): 12 to 19 s each on one H200.", "HSE06 search for a lower electronic state in our DFT code, 4 runs (108 atoms): 28 to 46 s each on one H200.", "HSE06 search for a lower electronic state in our DFT code, 2 runs (108 atoms): 381 to 1,359 s each on 32 vCPUs (AMD EPYC, Intel Xeon).", "r²SCAN+rVV10 search for a lower electronic state in our DFT code, 7 runs (108 atoms): 189 to 921 s each on 16 vCPUs (AMD EPYC, AMD EPYC 9755, Intel Xeon).", "screened hybrid single point in our DFT code (108 atoms): 20 s on one H200.", "screened hybrid single point with a search for a lower electronic state in our DFT code, 4 runs (108 atoms): 37 to 80 s each on one H200.", "rev-vdW-DF2 single point in our DFT code (108 atoms): 19 s on 16 vCPUs (AMD EPYC).", "rev-vdW-DF2 relaxation with a search for a lower electronic state in our DFT code, 4 runs (108 atoms): 60 to 193 s each on 16 vCPUs (AMD EPYC).", "r²SCAN+rVV10 spin–orbit single point in our DFT code (108 atoms): 9 s on one H200.", "r²SCAN+rVV10 spin–orbit single point with a search for a lower electronic state in our DFT code, 4 runs (108 atoms): 16 to 28 s each on one H200."]}